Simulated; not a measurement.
{"material": "amorphous Si₆₄Al₃₆ oxynitride with 32% N", "family": "silicate glasses and oxynitrides", "design": {"base": "Si", "second": "Al", "second_percent": 36, "third": null, "third_percent": 0, "fourth": null, "fourth_percent": 0, "nitrogen": 32}, "nominal_atomic_percent": {"Al": 14.01, "N": 19.54, "O": 41.53, "Si": 24.91}, "method": "One cell of this glass, which learned potentials quenched from the melt and DFT then relaxed. One cell's values scatter about the glass's. Springs kept the hot anions from pairing. So fast a quench leaves more disorder than a real glass has, and the composition may really crystallise or unmix. VASP then calculated the cells in r²SCAN+rVV10 at one k-point, without spin. A cell counts as relaxed if no force is over 0.15 eV/Å. A learned potential proposes how the ions follow a strain or a field, and directions in which it slides are pinned. That can leave one cell's modulus a fifth too high. The moduli are Voigt's averages, an upper bound. Neighbours are counted within 1.32 times the cation's usual distance to its three nearest anions, and their means are over the cations. The mean bond length averages each kind of bond's median. The formation energy is from the elements' crystals and molecules, whose runs had their own cutoff and k-meshes, with no correction. The electrons' responses are plain r²SCAN's. The spectrum is of independent electrons on a finer mesh, with the empty bands raised by HSE06's shift. Tauc's line is fitted where α is 30,000 to 200,000 per cm, and no gap is given where it ends well below the cells' lowest transitions. The index is at 633 nm, from ε∞ in a finite field, with that spectrum's dispersion.", "check_against_measurements": {"summary": "Against measurements on dense films and bulk glasses of oxides and oxynitrides, this method's mean error, and its root-mean-square error in a change, were: density 1% low and 5% (45 cases); Young's modulus 18% low and 21% (29 cases); index 1% high and 3% (34 cases); dielectric constant κ 3% low and 37% (76 cases); Tauc gap 13% low and 23% (31 cases, and 1 with no value). Over amorphous materials of all sorts, they were 1% high and 2% for 50 bond lengths, and 1% high and 13% for 53 coordination numbers. No formation energy or thermal conductivity was compared.", "properties": {"density": {"bar": "met", "least_change_taken_as_resolved": "12%"}, "Young's modulus": {"bar": "missed, with an error in a change of 21% (23% among films), against a bar of 11% and 64% for predicting no change", "least_change_taken_as_resolved": "26%"}, "refractive index": {"bar": "missed, with an error in a change of 4.1% among films, against a bar of 3.5% and 19% for predicting no change", "least_change_taken_as_resolved": "7%"}, "dielectric constant κ": {"bar": "missed, with an error in a change of 37% (45% among films), against a bar of 15% and 90% for predicting no change", "least_change_taken_as_resolved": "57%"}, "Tauc gap": {"bar": "missed, with an error in a change of 23%, against a bar of 9% and 39% for predicting no change", "least_change_taken_as_resolved": "26%"}, "mean bond length": {"bar": "missed, with an error in a change of 2.7% among films, against a bar of 2% and 22% for predicting no change", "least_change_taken_as_resolved": "4%"}, "mean coordination number": {"bar": "missed, with an error in a change of 13% (15% among films), against a bar of 10% and 69% for predicting no change", "least_change_taken_as_resolved": "17%"}}}, "atoms_in_the_cell": {"Al": 14, "N": 20, "O": 43, "Si": 26}, "density_g_per_cm3": 2.782, "youngs_modulus_gpa": 140.045, "mean_coordination": 4.075, "mean_bond_length_angstrom": 1.732, "formation_energy_ev_per_atom": -2.337, "static_dielectric_constant": 7.378, "refractive_index": 1.713, "tauc_gap_ev": 5.625, "bulk_modulus_gpa": 103.343, "shear_modulus_gpa": 54.957, "electronic_dielectric_constant": 2.882, "hse06_gap_between_levels_at_gamma_ev": 4.704, "failures": [], "structure_from_the_learned_potential": {"cubic_cell_side_angstrom": 10.762, "positions_angstrom": {"Al": [[0.646, 6.23, 2.633], [4.608, 8.084, 6.501], [1.55, 1.945, 5.69], [4.694, 4.779, 7.155], [2.466, 10.733, 0.65], [10.055, 3.528, 8.72], [8.848, 5.76, 3.775], [3.358, 6.371, 3.876], [2.494, 10.446, 7.73], [3.233, 5.656, 1.282], [8.597, 2.693, 3.547], [1.43, 2.592, 2.47], [0.329, 8.46, 8.048], [9.022, 8.086, 6.589]], "N": [[9.452, 7.828, 8.348], [6.243, 4.989, 6.218], [7.101, 6.444, 8.374], [0.544, 10.32, 8.004], [0.468, 5.537, 6.119], [0.782, 3.66, 1.056], [0.579, 3.171, 6.746], [7.57, 8.884, 10.062], [6.127, 0.673, 5.817], [2.226, 2.821, 4.152], [2.561, 1.823, 1.017], [9.74, 5.622, 1.951], [0.262, 0.637, 5.438], [4.036, 6.958, 2.281], [8.683, 9.868, 6.29], [0.419, 2.101, 9.522], [9.611, 8.475, 1.092], [8.933, 4.316, 7.337], [5.987, 8.842, 1.761], [4.928, 2.059, 10.382]], "O": [[0.094, 8.215, 6.223], [8.289, 6.496, 10.628], [0.912, 10.12, 0.858], [3.441, 9.74, 1.714], [2.695, 6.082, 10.48], [3.008, 1.152, 6.675], [3.342, 9.174, 6.949], [6.956, 2.883, 4.07], [8.895, 3.129, 1.931], [9.4, 4.115, 4.536], [4.799, 6.978, 4.975], [2.167, 5.356, 2.761], [0.231, 1.459, 2.837], [1.177, 7.779, 2.1], [8.416, 6.558, 5.901], [8.806, 1.024, 4.013], [9.512, 10.746, 10.197], [4.758, 2.91, 7.692], [5.275, 10.111, 10.418], [3.025, 4.663, 6.759], [6.215, 8.793, 6.509], [2.997, 0.078, 9.591], [5.979, 0.602, 3.069], [4.528, 2.567, 2.671], [5.025, 0.498, 8.084], [9.439, 1.21, 7.832], [5.031, 4.811, 9.081], [4.117, 4.196, 0.838], [1.643, 7.544, 8.627], [4.54, 6.696, 7.676], [7.177, 9.437, 4.146], [5.325, 7.425, 10.215], [10.387, 6.755, 4.061], [7.082, 5.842, 3.698], [9.377, 4.059, 10.24], [10.537, 9.72, 3.294], [0.987, 4.963, 8.671], [2.143, 7.201, 4.802], [7.962, 10.486, 1.558], [4.431, 4.775, 4.14], [2.747, 3.297, 9.501], [0.148, 6.503, 10.572], [4.7, 2.357, 5.135]], "Si": [[10.331, 0.46, 3.884], [4.747, 1.411, 6.724], [10.006, 0.127, 6.692], [4.12, 2.608, 1.102], [8.696, 9.689, 0.321], [10.086, 4.229, 6.077], [8.175, 7.431, 9.288], [0.256, 9.069, 1.88], [3.823, 3.206, 4.007], [10.423, 0.696, 9.08], [1.548, 2.752, 10.573], [4.622, 0.529, 9.617], [7.053, 9.951, 5.75], [6.856, 10.044, 2.677], [4.35, 3.302, 9.323], [5.515, 6.437, 8.948], [9.603, 6.818, 0.705], [0.663, 6.987, 5.336], [6.089, 8.781, 0.03], [6.099, 1.587, 4.373], [5.857, 5.669, 4.719], [7.703, 5.496, 7.016], [9.848, 4.027, 1.015], [1.399, 6.305, 9.606], [4.362, 8.498, 2.015], [1.479, 4.609, 7.109]]}}, "structure_relaxed_by_dft": {"cubic_cell_side_angstrom": 10.741, "positions_angstrom": {"Al": [[0.653, 6.177, 2.585], [4.588, 8.071, 6.485], [1.528, 1.986, 5.71], [4.655, 4.765, 7.126], [2.458, 10.712, 0.664], [9.899, 3.183, 8.535], [8.834, 5.715, 3.69], [3.341, 6.362, 3.889], [2.49, 10.425, 7.723], [3.288, 5.655, 1.3], [8.575, 2.681, 3.495], [1.414, 2.587, 2.469], [0.31, 8.446, 8.01], [8.97, 8.083, 6.575]], "N": [[9.43, 7.789, 8.317], [6.204, 4.976, 6.189], [7.058, 6.424, 8.352], [0.51, 10.307, 7.959], [0.455, 5.53, 6.078], [0.779, 3.638, 1.036], [0.541, 3.197, 6.817], [7.561, 8.832, 10.06], [6.101, 0.7, 5.815], [2.192, 2.818, 4.158], [2.569, 1.815, 1.037], [9.721, 5.561, 1.906], [0.223, 0.696, 5.442], [4.068, 6.945, 2.32], [8.646, 9.896, 6.345], [0.492, 2.012, 9.521], [9.606, 8.423, 1.099], [8.855, 4.256, 7.27], [5.98, 8.839, 1.774], [4.93, 2.043, 10.377]], "O": [[0.062, 8.207, 6.188], [8.318, 6.426, 10.571], [0.903, 10.099, 0.873], [3.435, 9.726, 1.736], [2.793, 6.184, 10.503], [2.97, 1.171, 6.677], [3.324, 9.175, 6.895], [6.94, 2.892, 4.035], [8.842, 3.11, 1.866], [9.405, 4.093, 4.483], [4.794, 6.987, 4.971], [2.182, 5.334, 2.75], [0.196, 1.471, 2.822], [1.193, 7.751, 2.116], [8.382, 6.552, 5.903], [8.756, 1.014, 3.997], [9.477, 10.681, 10.176], [4.745, 2.912, 7.688], [5.267, 10.075, 10.387], [3.016, 4.608, 6.623], [6.192, 8.788, 6.529], [2.978, 0.066, 9.587], [5.944, 0.599, 3.072], [4.51, 2.579, 2.692], [4.984, 0.496, 8.062], [9.451, 1.309, 7.893], [5.0, 4.808, 9.059], [4.123, 4.181, 0.817], [1.664, 7.742, 8.749], [4.49, 6.686, 7.662], [7.165, 9.433, 4.173], [5.303, 7.409, 10.214], [10.351, 6.723, 4.006], [7.072, 5.834, 3.669], [9.39, 3.895, 10.096], [10.523, 9.701, 3.313], [1.223, 5.134, 8.62], [2.134, 7.196, 4.811], [7.967, 10.451, 1.579], [4.417, 4.784, 4.125], [2.752, 3.282, 9.478], [0.215, 6.448, 10.573], [4.677, 2.369, 5.136]], "Si": [[10.291, 0.47, 3.882], [4.717, 1.436, 6.719], [9.971, 0.175, 6.702], [4.126, 2.598, 1.117], [8.674, 9.631, 0.345], [10.044, 4.245, 6.055], [8.153, 7.386, 9.258], [0.262, 9.034, 1.898], [3.785, 3.223, 4.021], [10.456, 0.633, 9.124], [1.569, 2.741, 10.55], [4.609, 0.521, 9.603], [7.023, 9.958, 5.775], [6.847, 10.029, 2.694], [4.358, 3.298, 9.331], [5.474, 6.43, 8.938], [9.622, 6.772, 0.68], [0.633, 6.981, 5.291], [6.08, 8.751, 0.045], [6.074, 1.607, 4.364], [5.846, 5.67, 4.697], [7.657, 5.471, 6.988], [9.82, 3.961, 0.917], [1.503, 6.401, 9.616], [4.358, 8.484, 2.037], [1.487, 4.647, 7.096]]}}, "run_times": ["melt and quench on the learned potential PET-MAD-S 1.6 (with VASP's single points, to correct its pressure), 6 runs (100 to 103 atoms): 4,399 to 6,010 s each on 4 vCPUs (AMD EPYC, Intel Xeon).", "r²SCAN+rVV10 relaxation in VASP, 6 runs (100 to 103 atoms): 173 to 779 s each on 16 vCPUs (AMD EPYC, Intel Xeon).", "r²SCAN response to a field in VASP, 4 runs (100 to 103 atoms): 546 to 1,316 s each on 16 vCPUs (AMD EPYC, Intel Xeon).", "r²SCAN+rVV10 force constants in VASP, 4 runs (100 to 103 atoms): 360 to 1,029 s each on 16 vCPUs (AMD EPYC, Intel Xeon).", "r²SCAN+rVV10 elastic constants in VASP, 6 runs (100 to 103 atoms): 430 to 974 s each on 16 vCPUs (AMD EPYC, Intel Xeon).", "HSE06 levels in VASP, 4 runs (100 to 103 atoms): 145 to 152 s each on 16 vCPUs (AMD EPYC).", "r²SCAN optical spectrum in VASP, 4 runs (100 to 103 atoms): 274 to 705 s each on 16 vCPUs (AMD EPYC, Intel Xeon)."]}